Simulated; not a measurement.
{"formula": "Mg2SbN", "space_group": "P6_3/mmc", "property": "a calculation that gave no result", "of": {"calculation": "the phonons' Boltzmann equation", "settings": {"functional": "r2SCAN", "temperature": 300, "grain": 100}}, "method": {"name": "the phonons' Boltzmann equation, for the crystal as relaxed in r²SCAN", "program": "dft"}, "caution": "Some of these results are doubtful; see the notes after them.", "structure": {"cell": {"a": 3.248, "c": 14.603}, "sites": [["Mg", "4f", "1/3", "2/3", 0.5692], ["Sb", "2c", "1/3", "2/3", 0.25], ["N", "2a", 0, 0, 0]], "relaxed_in": "r²SCAN", "starting_structure": "a calculated one, made by putting other elements into a structure from the Materials Project or the Crystallography Open Database and relaxing it with the learned potential PET-OMat"}, "ground_state": {"method": "r²SCAN", "program": "dft", "energy_above_hull_meV_per_atom": 33, "magnetic_order": "none"}, "notes_on_the_results": {"notes": ["The conductivity isn't settled, since the fitted force constants miss the harmonic forces by 5.7%, where the limit is 5%. That is a failure of the fit, which in a magnet or a metal can come of the electrons changing their state as the atoms move."]}, "run_times": {"this_calculation": ["Drawing of randomly displaced supercells: 1 s on 4 vCPUs (Intel Xeon).", "r²SCAN single point, 82 runs: from 11 s (24 atoms, 50 k-points) to 1.9 min (40 atoms, 72 k-points) on 16 vCPUs, summing to 72 min.", "phono3py, harmonic phonons, after a fit of force constants to given forces (8 atoms, 1,805 q-points): 7 s on 16 vCPUs (Intel Xeon).", "Together these used 19 vCPU-hours."]}}